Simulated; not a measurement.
{"title": "On fluorinated bixbyite In₂O₃(111), with 3.4 F per nm², one In atom takes 2 NH₂ in exchange for the surface's halide", "sort": "ligand exchange", "process": "A model of a step in thermal atomic layer etching. Materials and reagents are varied systematically, so this pair needn't be a known or workable etch.", "surface": "fluorinated bixbyite In₂O₃(111), with 3.4 F per nm². The reacting atom is one of the top In atoms, chosen for its bonds to F. It starts with 3 O and 3 F as neighbours, of which no F is terminal.", "notation": "Each energy is that of its equation's right side less the left, so it's negative where energy is released. What isn't in square brackets is a gas.", "series": [{"series": "On fluorides and fluorinated surfaces, a metal atom takes 2 NH₂ in exchange for the surface's halide", "what_changes": "the surface", "here": "fluorinated bixbyite In₂O₃(111), with 3.4 F per nm²"}, {"series": "On fluorinated bixbyite In₂O₃(111), with 3.4 F per nm², one In atom takes 2 of an anionic ligand in exchange for the surface's halide", "what_changes": "the ligand", "here": "NH₂"}, {"series": "On fluorinated bixbyite In₂O₃(111), with 3.4 F per nm², one In atom takes one NH₂ after another", "what_changes": "their number", "here": 2}], "method": {"slab": "The slab was cut from the bulk crystal, with 3 trilayers, of which the lowest is held. Some of the top layer's O were each exchanged for two F, at places that were sought with the learned potential PET-MAD and ranked in r²SCAN+rVV10. Its back has the same ending, which is held too. For this record DFT relaxed all but the 43 held atoms of the slab's 126 (In₄₈O₆₆F₁₂), in a periodic cell of 14.32 by 14.32 Å at 120° (1.78 nm²) that is 27.5 Å high.", "dft": "Plane-wave PAW DFT in our DFT code, with a cutoff of 570 eV (around which the plane waves fade out), a 2×2 mesh of k-points shifted from Γ by 0.5 and 0.5 of a step, Gaussian smearing of 0.02 eV and a dipole correction. Each gas is one molecule in a box, at the same cutoff. Structures were converged on r²SCAN+rVV10's own forces, to 0.03 eV/Å unless a doubt says otherwise, by our optimiser, in which a learned potential only chooses the next point. Each energy is then a single point with a search for lower electronic states, magnetic ones included. The values in HSE06-D3(BJ), rev-vdW-DF2, RPBE and ωB97M-V are such single points on r²SCAN+rVV10's structures, and not those methods' own minima or saddles. RPBE has no dispersion term, so can put a state that dispersion binds, as it does a large adsorbed molecule, far too high.", "search": "Each changed surface was searched with the potential PET-MAD-S 1.6, learned from r²SCAN without spin, with D3(BJ) added, in 144 to 576 relaxations from random starts, short hot dynamics, ligands placed anew and hops of anions. Only forms in which every ligand is whole and bonded to the reacting atom, and no other metal atom has moved by over 1.6 Å, were counted. Those counts include a deeper search, from new starts and with more moves of anions, for the surface with 2 NH₂ on its In atom and 2 F fewer and the surface without its In atom and 3 F. The vacancy was also searched without the limit on moves, which gained 0.1 eV at most. Molecules' shapes and spins were searched with the learned potential OrbMol-v2. DFT relaxed the lowest one or few of each, and its own lowest is given. A lower form may exist."}, "known_errors": ["This sort missed our check against the temperatures at which chlorosilanes and TiCl₄ begin to etch fluoride powders, which tests only an order. Over 17 cases, the energy of an atom's whole removal from one flat face in r²SCAN+rVV10 put 28 of 38 like pairs (74%) in the measured order, where the mark was 75% and chance gives 50%. Those cases rest on seven slabs, and no other ligand or sort of surface was tested.", "A search with twice the effort and another seed led DFT to a form of one of the changed surfaces over 0.1 eV lower in 11 of 46 repeated cases (by up to 1.33 eV). Those repeats were made without any deeper search. On halides, slabs with 1.5 to 2.1 times the atoms changed 12 cases' energies by 0.076 eV on average (2.1% of their mean size), and by at most 0.22. VASP, on the same structures and where it found the same total moments, changed 26 cases' energies by 0.035 eV on average (1.3% of their mean size), and by at most 0.18. A finer k-mesh changed 24 cases' energies by 0.007 eV on average (0.2% of their mean size), and by at most 0.08.", "With two or more ligands on the atom, one search alone can miss a far lower form. ", "Molecules and crystals passed our check of the changes between like cases, against measured or tabulated enthalpies, which include the vibrations that these energies lack. r²SCAN+rVV10's mean errors, with their shares of the enthalpies' mean size, were 0.17 eV (5%) for 19 sublimations of halides, 0.10 eV (9%) for 13 gaseous dimers and adducts, 0.31 eV (33%) for 9 gas reactions that each exchange two to four F for Cl (half of it from InF₃ alone) and 0.33 eV (35%) for 4 reactions that form gaseous acetylacetonates. In the first two groups its values mostly lie above the enthalpies. On r²SCAN+rVV10's structures the four shares were 4, 8, 50 and 52% in HSE06-D3(BJ); 11, 10, 39 and 46% in rev-vdW-DF2; 43, 42, 41 and 53% in RPBE; 4, 5, 35 and 24% in ωB97M-V.", "Energies are electronic ones, extrapolated to no smearing, with no zero-point, thermal or entropy terms and no spin–orbit coupling. They hold for this slab and coverage, and the slab's size wasn't varied for this case.", "These are differences between minima. No barrier was calculated, nor any decomposition of the ligands, and each gas is the one written molecule, though some would condense or form larger ones."], "values": [{"quantity": "energy to take up the last ligand from its acid", "definition": "[the surface with 1 NH₂ on its In atom and 1 F fewer] + NH₃ → [the surface with 2 NH₂ on its In atom and 2 F fewer] + HF", "eV": {"r²SCAN+rVV10": 0.84, "HSE06-D3(BJ)": 0.66, "rev-vdW-DF2": 0.73, "RPBE": 0.86, "ωB97M-V": 0.78}, "agreement": "The 4 methods with dispersion agree on the sign, and span 0.18 eV, or 21% of r²SCAN+rVV10's value. RPBE, without dispersion, has the same sign as r²SCAN+rVV10."}, {"quantity": "energy for the atom to leave with its ligands", "definition": "[the surface with 2 NH₂ on its In atom and 2 F fewer] → [the surface without its In atom and 3 F] + InF(NH₂)₂", "eV": {"r²SCAN+rVV10": 6.07, "HSE06-D3(BJ)": 5.78, "rev-vdW-DF2": 5.07, "RPBE": 3.28, "ωB97M-V": 6.13}, "agreement": "The 4 methods with dispersion agree on the sign, and span 1.06 eV, or 17% of r²SCAN+rVV10's value. RPBE, without dispersion, has the same sign as r²SCAN+rVV10."}, {"quantity": "energy for the atom to leave as its plain halide", "definition": "[the starting surface] → [the surface without its In atom and 3 F] + InF₃", "eV": {"r²SCAN+rVV10": 6.65, "HSE06-D3(BJ)": 6.17, "rev-vdW-DF2": 5.54, "RPBE": 3.88, "ωB97M-V": 6.68}, "agreement": "The 4 methods with dispersion agree on the sign, and span 1.14 eV, or 17% of r²SCAN+rVV10's value. RPBE, without dispersion, has the same sign as r²SCAN+rVV10."}, {"quantity": "energy of the whole removal from this site", "definition": "[the starting surface] + 2 NH₃ → [the surface without its In atom and 3 F] + InF(NH₂)₂ + 2 HF", "eV": {"r²SCAN+rVV10": 7.52, "HSE06-D3(BJ)": 6.88, "rev-vdW-DF2": 6.3, "RPBE": 4.77, "ωB97M-V": 7.46}, "agreement": "The 4 methods with dispersion agree on the sign, and span 1.22 eV, or 16% of r²SCAN+rVV10's value. RPBE, without dispersion, has the same sign as r²SCAN+rVV10."}], "states": {"about": "All of these are r²SCAN+rVV10's, unless a key names another method. An atom's number is its place in the cell, and a bonded neighbour is any atom within about 1.3 times the sum of the covalent radii. A slab's gap and edges are those of the whole thin slab at its k-points, surface states and underside included, so they aren't the material's own. Those points omit Γ, so they can overstate even the slab's gap, and serve only to compare states. Where a molecule has no bound empty level, its LUMO is a state of its box. The dipole is the whole cell's, and is positive where its positive end is on top. Numbers differ from state to state. Positions are those of the reacting atom, its ligands and their bonded neighbours, or of the atoms around a vacancy, with the vacuum along +z.", "each": [{"state": "the starting surface", "formula": "In₄₈O₆₆F₁₂", "bonded_neighbours_Å": {"In102": "O85 2.11, O86 2.11, O84 2.11, F122 2.22, F123 2.22, F121 2.22"}, "bonds_that_tie_it_to_the_surface_Å": {"In102": [2.11, 2.11, 2.11, 2.22, 2.22, 2.22]}, "bader_charges_e": {"In102": 2.03}, "gap_eV": {"r²SCAN+rVV10": 1.99, "HSE06-D3(BJ)": 2.96}, "band_edges_from_the_vacuum_eV": {"r²SCAN+rVV10": {"highest_filled": -7.25, "lowest_empty": -5.26}, "HSE06-D3(BJ)": {"highest_filled": -7.94, "lowest_empty": -4.98}}, "dipole_e_Å": 0.04, "positions_Å": "O84 15.99 0.97 12.30; O85 14.33 -1.93 12.30; O86 12.65 0.96 12.30; In102 14.32 0.00 13.16; F121 14.38 1.89 14.32; F122 12.66 -0.89 14.32; F123 15.92 -0.99 14.32"}, {"state": "the surface with 1 NH₂ on its In atom and 1 F fewer", "formula": "In₄₈NH₂O₆₆F₁₁", "other_starts_relaxed_by_dft_lie_higher_by_eV": [0.28, 0.33], "bonded_neighbours_Å": {"In102": "O84 2.12, O86 2.13, O85 2.14, N126 2.22, F122 2.28, F121 2.30"}, "bonds_that_tie_it_to_the_surface_Å": {"In102": [2.12, 2.13, 2.14, 2.28, 2.3]}, "ligands'_bonds_to_metal_atoms_Å": ["NH₂: N126–In102 2.22, N126–In111 2.23"], "rise_from_its_starting_place_Å": 0.09, "bader_charges_e": {"In102": 1.95, "N126": -1.26, "sum over the ligands": -0.5}, "gap_eV": {"r²SCAN+rVV10": 1.97, "HSE06-D3(BJ)": 2.93}, "dipole_e_Å": 0.3}, {"state": "the surface with 2 NH₂ on its In atom and 2 F fewer", "formula": "In₄₈N₂H₄O₆₆F₁₀", "other_starts_relaxed_by_dft_lie_higher_by_eV": [0.21, 0.29], "bonded_neighbours_Å": {"In102": "O85 2.15, O86 2.16, O84 2.17, N125 2.28, N128 2.29, F121 2.31"}, "bonds_that_tie_it_to_the_surface_Å": {"In102": [2.15, 2.16, 2.17, 2.31]}, "ligands'_bonds_to_metal_atoms_Å": ["NH₂: N125–In102 2.28, N125–In111 2.18", "NH₂: N128–In102 2.29, N128–In110 2.20"], "rise_from_its_starting_place_Å": 0.18, "bader_charges_e": {"In102": 1.92, "N125": -1.26, "N128": -1.26, "sum over the ligands": -1.05}, "gap_eV": {"r²SCAN+rVV10": 1.98, "HSE06-D3(BJ)": 2.94}, "band_edges_from_the_vacuum_eV": {"r²SCAN+rVV10": {"highest_filled": -6.73, "lowest_empty": -4.75}, "HSE06-D3(BJ)": {"highest_filled": -7.4, "lowest_empty": -4.46}}, "dipole_e_Å": 0.52, "positions_Å": "O84 15.98 0.88 12.37; O85 14.23 -1.95 12.32; O86 12.71 0.98 12.30; In102 14.29 -0.06 13.34; In110 15.89 -3.11 13.53; In111 10.86 0.20 13.52; F121 14.41 2.00 14.39; N125 12.55 -0.37 14.79; H126 12.65 0.35 15.50; H127 12.43 -1.24 15.31; N128 15.60 -1.30 14.75; H129 16.44 -0.94 15.20; H130 14.99 -1.52 15.54"}, {"state": "NH₃", "formula": "NH₃", "bonded_neighbours_Å": {"H1": "N2 1.01"}, "bader_charges_e": {"H1": 0.35, "N2": -1.05}}, {"state": "HF", "formula": "HF", "bonded_neighbours_Å": {"H1": "F2 0.92"}, "bader_charges_e": {"H1": 0.72, "F2": -0.72}}, {"state": "the surface without its In atom and 3 F", "formula": "In₄₇O₆₆F₉", "other_starts_relaxed_by_dft_lie_higher_by_eV": [0.38, 0.4, 0.47], "bonded_neighbours_Å": {"O86": "In110 2.06, In61 2.08, In100 2.13", "O85": "In109 2.06, In59 2.08, In101 2.13", "O84": "In108 2.06, In60 2.08, In99 2.13", "F120": "In110 2.12, In101 2.21", "F121": "In109 2.12, In99 2.21", "In110": "O86 2.06, O92 2.15, O89 2.15, O117 2.16, F120 2.12", "In109": "O85 2.06, O91 2.15, O88 2.15, O119 2.16, F121 2.12", "In108": "O84 2.06, O90 2.15, O87 2.15, O118 2.16, F122 2.12"}, "gap_eV": {"r²SCAN+rVV10": 1.71, "HSE06-D3(BJ)": 2.71}, "dipole_e_Å": 0.43, "positions_Å": "O84 16.06 0.93 12.23; O85 14.26 -1.97 12.23; O86 12.65 1.04 12.23; In108 16.14 2.71 13.27; In109 15.75 -2.93 13.27; In110 11.07 0.22 13.27; F120 12.13 -1.15 14.48; F121 16.41 -1.32 14.48"}, {"state": "InF(NH₂)₂", "formula": "InN₂H₄F", "bonded_neighbours_Å": {"In1": "F2 1.97, N3 2.02, N6 2.02"}, "bader_charges_e": {"In1": 1.68, "F2": -0.75, "N3": -1.21, "N6": -1.21}, "homo_lumo_gap_eV": {"r²SCAN+rVV10": 4.26, "HSE06-D3(BJ)": 5.12}, "positions_Å": "In1 7.72 8.45 8.06; F2 6.46 8.16 6.59; N3 8.67 6.73 8.53; H4 8.74 6.11 7.74; H5 9.59 6.83 8.93; N6 7.38 10.23 8.95; H7 8.18 10.67 9.38; H8 6.97 10.90 8.30"}, {"state": "InF₃", "formula": "InF₃", "bonded_neighbours_Å": {"In1": "F4 1.92, F3 1.92, F2 1.92"}, "bader_charges_e": {"In1": 2.05, "F4": -0.68}}]}, "run_times": ["r²SCAN+rVV10 relaxation in our DFT code, with the learned potential PET-MAD choosing the steps, 15 runs (122 to 130 atoms): 87 to 359 s each on 16 vCPUs (AMD EPYC, Intel Xeon).", "r²SCAN+rVV10 single point in our DFT code, with a search for lower electronic states, 15 runs (122 to 130 atoms): 194 to 405 s each on 16 vCPUs (AMD EPYC, Intel Xeon 6975P-C).", "search for low forms with the learned potential PET-MAD and D3(BJ), 7 runs (122 to 130 atoms): 1,251 to 3,901 s each on 16 vCPUs (AMD EPYC, Intel Xeon).", "search for low forms with the learned potential PET-MAD and D3(BJ) (126 atoms): 1,986 s on 32 vCPUs (AMD EPYC).", "rev-vdW-DF2 single point in our DFT code, with a search for lower electronic states, 5 runs (122 to 130 atoms): 163 to 403 s each on 16 vCPUs (AMD EPYC, AMD EPYC 9755, Intel Xeon Platinum 8488C).", "RPBE single point in our DFT code, with a search for lower electronic states, 5 runs (122 to 130 atoms): 143 to 334 s each on 16 vCPUs (AMD EPYC, AMD EPYC 9755).", "HSE06-D3(BJ) single point in our DFT code, with a search for lower electronic states, 2 runs (122 to 126 atoms): 30 to 31 s each on one H200.", "ωB97M-V single point in our DFT code, with a search for lower electronic states, 2 runs (122 to 126 atoms): 99 to 112 s each on one H200.", "HSE06-D3(BJ) single point in our DFT code, with a search for lower electronic states (128 atoms): 1,246 s on 32 vCPUs (AMD EPYC 9755).", "ωB97M-V single point in our DFT code, with a search for lower electronic states (128 atoms): 5,162 s on 32 vCPUs (AMD EPYC 9755).", "HSE06-D3(BJ) single point in our DFT code, with a search for lower electronic states, 2 runs (122 to 130 atoms): 34 to 35 s each on one H100.", "ωB97M-V single point in our DFT code, with a search for lower electronic states, 2 runs (122 to 130 atoms): 107 to 114 s each on one H100.", "search for a molecule's low forms with the learned potential OrbMol-v2, 4 runs (2 to 8 atoms): 16 to 20 s each on 8 vCPUs (AMD EPYC).", "r²SCAN+rVV10 relaxation of a molecule in our DFT code, with the learned potential OrbMol-v2 choosing the steps, 4 runs (2 to 8 atoms): 12 to 27 s each on 16 vCPUs (AMD EPYC, Intel Xeon).", "r²SCAN+rVV10 single point of a molecule in our DFT code, with a search for lower electronic states, 4 runs (2 to 8 atoms): 32 to 139 s each on 8 vCPUs (AMD EPYC, Intel Xeon).", "rev-vdW-DF2 single point of a molecule in our DFT code, with a search for lower electronic states, 4 runs (2 to 8 atoms): 18 to 64 s each on 8 vCPUs (AMD EPYC, Intel Xeon).", "RPBE single point of a molecule in our DFT code, with a search for lower electronic states, 4 runs (2 to 8 atoms): 9 to 34 s each on 8 vCPUs (AMD EPYC, Intel Xeon).", "HSE06-D3(BJ) single point of a molecule in our DFT code, with a search for lower electronic states, 4 runs (2 to 8 atoms): 19 to 80 s each on 8 vCPUs (AMD EPYC, Intel Xeon).", "ωB97M-V single point of a molecule in our DFT code, with a search for lower electronic states, 3 runs (2 to 4 atoms): 58 to 191 s each on 8 vCPUs (AMD EPYC, Intel Xeon).", "a run of our DFT code that needed more memory (8 atoms): 113 s on 8 vCPUs (Intel Xeon).", "ωB97M-V single point of a molecule in our DFT code, with a search for lower electronic states (8 atoms): 15 s on one H100."]}